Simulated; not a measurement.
{"formula": "Pd6In2Sb", "space_group": "P-62m", "property": "electric field gradients and quadrupole couplings", "method": {"name": "r²SCAN", "program": "our DFT code", "known_error": "In our tests on 74 crystals, 83 quadrupole couplings of various elements lay typically 10% from the measured ones, and within 25% four times in five, though small ones can be far off."}, "notes": ["The gradients are for atoms at rest. Vzz is the tensor's principal value of largest size. A coupling is the size of eQVzz/h, for the isotope's tabulated quadrupole moment Q (Stone, IAEA, INDC(NDS)-0833, 2021). A site's number counts its element's sites in the structure's order.", "Spin–orbit coupling is left out, which can move the gradients at and beside In and Sb. In our tests it moved some heavy elements' by next to nothing, and Bi's in Bi₂Se₃ by over half."], "caution": "Some of these results are doubtful; see the notes after them.", "values": {"sites": {"Pd1": {"Vzz_1e21_V_per_m2": 3.56, "asymmetry": 0.3, "isotope": "105Pd", "quadrupole_coupling_size_MHz": 56.8, "highest_NQR_line_MHz": 16.8}, "Pd2": {"Vzz_1e21_V_per_m2": 3.86, "asymmetry": 0.82, "isotope": "105Pd", "quadrupole_coupling_size_MHz": 61.6, "highest_NQR_line_MHz": 16.8}, "In": {"Vzz_1e21_V_per_m2": 12.4, "asymmetry": 0.0, "isotope": "115In", "quadrupole_coupling_size_MHz": 231, "highest_NQR_line_MHz": 38.4}, "Sb": {"Vzz_1e21_V_per_m2": 11.2, "asymmetry": 0.0, "Vzz_axis": "along c", "isotope": "121Sb", "quadrupole_coupling_size_MHz": 147, "highest_NQR_line_MHz": 44.2}}}, "structure": {"cell": {"a": 7.399, "c": 3.237}, "sites": [["Pd", "3f", 0.2842, 0, 0], ["Pd", "3g", 0.6227, 0, 0.5], ["In", "2c", "1/3", "2/3", 0], ["Sb", "1b", 0, 0, 0.5]], "relaxed_in": "r²SCAN", "starting_structure": "a calculated one from the Alexandria database"}, "ground_state": {"method": "r²SCAN", "program": "our DFT code", "energy_above_hull_meV_per_atom": 42, "magnetic_order": "none"}, "notes_on_the_results": {"notes": ["By Löwdin's projections, Sb's p orbital along the axis of Vzz holds 0.99 electrons, and the two across it 1.13 each on average. These counts move charge from anions to cations, so they compare only between sites with like neighbours, and to about 0.03 electron. In our tests an imbalance of under 0.2 electron followed the gradient poorly.", "The gradient at Pd1 and Pd2 is what is left of large parts that cancel. In our repeats of gradients over 0.3 × 10²¹ V/m² that passed our other checks, our DFT code's and VASP's sizes differed by over a quarter at 3 of 36 sites of Pd and 12 of 55 of Pt.", "At Pd1, Pd2 and In, a coarser mesh of k-points may change the gradient by up to a quarter, or by 0.04 × 10²¹ V/m² where it is small.", "Where the asymmetry is near 1, Vzz's sign and axis say little."]}, "run_times": {"this_property": ["Our DFT code, r²SCAN single point with electric field gradients (9 atoms, 3,025 k-points): 23 s on 16 vCPUs (AMD EPYC).", "Our DFT code, r²SCAN single point with electric field gradients (9 atoms, 1,620 k-points): 46 s on 4 vCPUs (AMD EPYC).", "Our DFT code, r²SCAN single point (9 atoms, 735 k-points): 34 s on 4 vCPUs (AMD EPYC).", "Together these used 11 vCPU-minutes."]}}